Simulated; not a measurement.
{"formula": "BaAl2As2", "space_group": "P2_1/c", "property": "dielectric response", "method": {"name": "r²SCAN perturbation theory for the field, and r²SCAN+rVV10 finite displacements for the vibrations, at 0 K", "program": "dft", "known_error": "In our tests against measurements, in r²SCAN, electronic permittivities of main-group and closed-shell compounds were typically 4% too high (65 crystals), and static ones under 20 were 4% off (85, mostly measured at room temperature)."}, "notes": ["In our tests on crystals that have gaps under 1.5 eV and no Pb or Bi, the electronic permittivity was up to 40% off.", "The indices and the reflectance, at normal incidence, hold well below the gap and above the vibrations, and the polarisability is by Clausius and Mossotti's relation. A single permittivity is a mean over directions, and the single index and the reflectance follow from the mean electronic permittivity. The principal indices are listed lowest first, and the birefringence is their spread.", "Tensors have x along a and y in the plane of a and b, and a Born tensor is that of the atom at its site's listed position, with a row for each direction of the field. An element's sites are numbered in the structure's order.", "The listed frequencies are harmonic, at Γ and transverse, with each degenerate set given once. Stability away from Γ wasn't calculated.", "The remaining notes are on the crystal's structure and ground state.", "The gap in r²SCAN+rVV10 is typically 20 to 30% too narrow, by our tests."], "caution": "Some of these results are doubtful; see the notes after them.", "values": {"static_permittivity": 17.2, "electronic_permittivity": 10.1, "ionic_permittivity": 7.07, "refractive_index": 3.18, "principal_refractive_indices": [2.977, 3.258, 3.282], "birefringence": 0.305, "reflectance_below_the_gap": 0.271, "electronic_polarisability_Å3_per_formula_unit": 23.2, "static_permittivity_tensor": [[16.5, 0, 1.0], [0, 17.4, 0], [1.0, 0, 17.6]], "electronic_permittivity_tensor": [[9.08, 0, -0.57], [0, 10.8, 0], [-0.57, 0, 10.4]], "born_charges_e": [{"site": "Ba", "mean": 3.08, "tensor": [[3.67, -0.13, 0.48], [-0.24, 2.79, -0.05], [0.52, -0.13, 2.77]]}, {"site": "Al1", "mean": 1.37, "tensor": [[0.94, 0.34, -0.53], [0.48, 1.56, -0.13], [-0.65, -0.17, 1.62]]}, {"site": "Al2", "mean": 1.43, "tensor": [[0.51, 0.09, -0.35], [0.18, 1.92, 0.49], [-0.28, 0.24, 1.87]]}, {"site": "As1", "mean": -3.0, "tensor": [[-2.57, 0.11, 0.26], [0.13, -3.14, 0.25], [0.4, 0.09, -3.31]]}, {"site": "As2", "mean": -2.88, "tensor": [[-2.55, 0.08, 0.14], [-0.03, -3.13, -0.08], [0, -0.2, -2.95]]}], "infrared_active_frequencies_cm-1": [62, 67, 77, 87, 89, 101, 108, 117, 121, 123, 133, 136, 147, 161, 186, 215, 243, 267, 268, 277, 289, 313, 314, 318, 335, 363, 384], "permittivity_that_each_adds": [0.06, 0.03, 0.23, 0.63, 1.65, 1.76, 0.12, 0.2, 0.18, 0.0, 0.02, 0.03, 0.01, 0.0, 0.07, 0.75, 0.32, 0.18, 0.04, 0.27, 0.33, 0.0, 0.1, 0.1, 0.0, 0.01, 0.01], "other_optical_frequencies_cm-1": [48, 56, 70, 74, 74, 84, 101, 102, 109, 114, 122, 125, 125, 142, 145, 155, 176, 181, 212, 228, 269, 274, 280, 282, 294, 301, 326, 326, 387, 387], "highest_polar_longitudinal_frequency_cm-1": 384}, "structure": {"cell": {"a": 7.598, "b": 9.882, "c": 7.598, "beta": 115.22}, "sites": [["Ba", "4e", 0.0851, 0.096, 0.2771], ["Al", "4e", 0.4402, 0.7108, 0.8755], ["Al", "4e", 0.4413, 0.0062, 0.7662], ["As", "4e", 0.2315, 0.6827, 0.0545], ["As", "4e", 0.2895, 0.1172, 0.9644]], "relaxed_in": "r²SCAN+rVV10", "starting_structure": "a guess, made by putting other elements into another crystal's structure, and relaxing or resizing it with learned potentials"}, "ground_state": {"method": "r²SCAN+rVV10", "program": "dft", "energy_above_hull_meV_per_atom": 13, "magnetic_order": "none"}, "notes_on_the_results": {"notes": ["The least direct gap is only 1.42 eV in r²SCAN+rVV10, whose gaps are usually too narrow, so the electronic permittivity and the figures that grow with it may be too large. In our tests r²SCAN's ε∞ was 7% above measurement in GaAs, but 29% in Cu₂O, whose band edge has d states.", "Of the 7.07 that the ions add to the mean permittivity, 1.76 comes from the vibration at 101 cm⁻¹ (kinetic energy 55% Ba, 34% As and 10% Al), 1.65 from that at 89 cm⁻¹ (60% Ba, 30% As and 10% Al) and 0.75 from that at 215 cm⁻¹ (61% Al and 39% As). The lowest vibration that adds 0.1 or more is at 77 cm⁻¹ (82% Ba and 14% As), and adds 0.23. The polar vibrations' mean frequency, weighted by what each adds and taken over inverse squares, is 110 cm⁻¹.", "The lowest optical vibration's kinetic energy is 63% Ba and 32% As, and the highest one's 96% Al.", "The structure's symmetry forbids piezoelectricity."]}, "run_times": {"this_property": ["r²SCAN+rVV10 finite-difference Γ-point phonons with their ground state (20 atoms, 48 k-points): 2.1 min on 16 vCPUs (AMD EPYC).", "r²SCAN DFPT permittivity and Born charges with their ground state (20 atoms, 48 k-points, further k-points of its own for the field's response): 3.8 min on 16 vCPUs (Intel Xeon).", "Together these used 95 vCPU-minutes."]}}